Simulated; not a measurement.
{"formula": "Mg2C3", "space_group": "C2/m", "property": "doping limits", "method": {"name": "r²SCAN supercells of the charged native defects, at one k-point, corrected for their size, and set against HSE06's band edges", "program": "VASP 6.6.1, with our DFT code for the band edges and the permittivity, and pydefect 0.10.1 for the correction", "known_error": "Where two crystals' limits differed by 0.75 eV or more, the one with the lower value had reached the higher measured carrier density in 26 of 26 p-type pairs, mostly against three oxides, and 36 of 47 n-type ones, and in wide gaps the limits can be too hopeful by 0.7 eV or more."}, "notes": ["The limits are from vacancies of Mg and C; the vacancy of a whole C₃ group; interstitial Mg and C; the antisites Mg on C and C on Mg. Net charges are in brackets, with any spin. The elements' usual charges are no guide here, so each is taken with its electrons paired at growing charges of both signs, up to one that is too great for it, and beyond 4 only as far as its ions' full charges lead. One that involves only Mg keeps its usual charge, though. Unpaired electrons are tried where one of those states has a level for them. A listed state needn't be the defect's stable one anywhere in the gap, and at a high charge may include carriers that the host traps beside it. A defect that rebuilds its bonds in a way that wasn't calculated may cost less, which would make a limit too hopeful. No group was calculated as an interstitial. The supercell has 80 atoms, and its images lie 9.6 Å apart. There, at one mean-value k-point, away from Γ, VASP relaxed 98 defect structures with PBEsol, and then, with r²SCAN, each defect's best at each charge that it held. A relaxation stops, often at its first step in the second functional, once it is predicted to gain under 4 meV more in the first or 8 meV in the second, and that gain is counted. One that runs out of steps may have up to 50 meV left. The size correction (after Kumagai and Oba) uses a static permittivity of 13 to 20 by axis.", "A limit is the Fermi level at which the first of these native defects costs nothing, and says nothing of whether a dopant dissolves or is shallow.", "The remaining notes are on the crystal's structure and ground state.", "The gap in r²SCAN is typically 20 to 30% too narrow, by our tests."], "caution": "Some of these results are doubtful; see the notes after them.", "structure": {"cell": {"a": 4.773, "b": 4.678, "c": 5.012, "beta": 104.31}, "sites": [["Mg", "4i", 0.3083, 0, 0.6984], ["C", "2a", 0, 0, 0], ["C", "4i", 0.1957, 0, 0.2386]], "relaxed_in": "r²SCAN", "starting_structure": "a calculated one from the Materials Cloud three-dimensional crystals database, as copied in the data set Massive Atomic Diversity"}, "values": {"host_band_gap_eV": 2.3, "p_type_limit_above_valence_band_eV": 0.3, "n_type_limit_below_conduction_band_eV": 0.1, "growth_for_these_limits": "the only one that competing phases leave"}, "ground_state": {"method": "r²SCAN", "program": "our DFT code", "energy_above_hull_meV_per_atom": 112, "magnetic_order": "none"}, "notes_on_the_results": {"notes": ["Aligned by the mean electrostatic potential, HSE06's valence-band top lies 0.40 eV below r²SCAN's, and its conduction-band bottom 0.03 eV above r²SCAN's, whose gap is 1.87 eV with the supercell's settings. The chemical potentials are bounded by the crystal's competing phases, calculated in our DFT code with r²SCAN at 0 K. Any lower form of its own formula is ignored. These energies put the crystal 112 meV per atom above its competing phases of other formulas, so it is taken as level with them, which narrows the chemical potentials' range or fixes them. No growth is in equilibrium with so unstable a crystal. Its own atoms' chemical potentials are on average 0.11 eV higher than those that are used, and one element's may be many times that, which could shift a limit either way.", "p-type limit: 0.30 eV, counted from the valence-band top into the gap. With the Fermi level there, the C₃ vacancy (3+, spin 1/2) costs nothing. By HSE06's edges that is too near the edge to tell whether p-type doping is hindered. This is with chemical potentials, counted from the elements at 0 K, of 0.00 eV for Mg and 0.00 eV for C, in equilibrium with elemental C and elemental Mg.", "In that growth, with the Fermi level at the valence-band top, the formation energies, in the order in which the donors would pin it, are −0.89 eV for the C₃ vacancy (3+, spin 1/2), −0.51 eV for the C₃ vacancy (2+), −0.50 eV for the C vacancy (2+), −0.96 eV for the C₃ vacancy (4+), 1.57 eV for interstitial C (4+), 0.41 eV for the C₃ vacancy (+, spin 1/2), 2.18 eV for Mg on C (4+), 1.75 eV for interstitial C (3+, spin 1/2), 2.27 eV for Mg on C (3+, spin 1/2), 0.94 eV for the C vacancy (+, spin 1/2), 1.89 eV for Mg on C (2+), 2.32 eV for interstitial C (2+), 2.36 eV for interstitial Mg (2+), 3.58 eV for C on Mg (2+), 3.06 eV for Mg on C (+, spin 1/2), 3.87 eV for interstitial C (+, spin 1/2), 4.38 eV for interstitial Mg (+, spin 1/2) and 4.47 eV for C on Mg (+, spin 1/2). Where a defect costs more at a greater charge, by these energies it never takes that charge with the Fermi level in the gap. Around the C₃ vacancy (3+, spin 1/2), its 6 nearest Mg (at first 2.36 to 2.81 Å away) move about 0.15 Å outwards, counted from where the group's middle was.", "n-type limit: 0.10 eV, counted from the conduction-band bottom into the gap. With the Fermi level there, the Mg vacancy (2−) costs nothing. By HSE06's edges that is too near the edge to tell whether n-type doping is hindered. This is in the same growth.", "In that growth, with the Fermi level at the conduction-band bottom, the formation energies, in the order in which the acceptors would pin it, are −0.21 eV for the Mg vacancy (2−), 1.16 eV for the C vacancy (4−), 1.25 eV for the C vacancy (3−, spin 1/2), 3.06 eV for C on Mg (4−), 3.23 eV for interstitial C (4−), 1.62 eV for the C vacancy (2−), 5.33 eV for C on Mg (6−), 2.69 eV for interstitial C (3−, spin 1/2), 2.89 eV for C on Mg (3−, spin 1/2), 2.12 eV for interstitial C (2−), 2.15 eV for the C₃ vacancy (2−), 5.59 eV for Mg on C (4−), 3.19 eV for C on Mg (2−), 4.90 eV for Mg on C (3−, spin 1/2), 3.46 eV for Mg on C (2−), 1.77 eV for the Mg vacancy (−, spin 1/2), 1.89 eV for the C₃ vacancy (−, spin 1/2), 2.01 eV for the C vacancy (−, spin 1/2), 2.55 eV for interstitial C (−, spin 1/2), 4.19 eV for C on Mg (−, spin 1/2) and 4.67 eV for Mg on C (−, spin 1/2). Where a defect costs more at a greater charge, by these energies it never takes that charge with the Fermi level in the gap. Around the Mg vacancy (2−), its 6 nearest C (at first 2.23 to 2.50 Å away) move by up to 0.2 Å outwards.", "The C vacancy (4+), the C vacancy (3+), the C₃ vacancy (6+), the C₃ vacancy (5+), Mg on C (6+), Mg on C (5+), C on Mg (4+) and C on Mg (3+) are left out, since each doesn't hold that charge here, and takes electrons from the valence band or from distant atoms. The C₃ vacancy (4−), the C₃ vacancy (3−) and C on Mg (5−) are left out, since each doesn't hold that charge here, and gives electrons to the conduction band or to distant atoms. Whether a defect holds a charge was tested only in PBEsol or r²SCAN, so a state that is left out might be held with the Fermi level between r²SCAN's band edge and HSE06's. The p-type limit lies beyond r²SCAN's own band edge, so such a state could pin the Fermi level sooner. A hole or an electron in a wide orbital that is made of a band's own states is taken to move with that band's edge from r²SCAN to HSE06. The formation energies above include that change, which is 0.03 eV for interstitial Mg (+, spin 1/2), 0.40 eV for the Mg vacancy (−, spin 1/2), 0.07 eV for the C₃ vacancy (2−), 0.03 eV for the C₃ vacancy (−, spin 1/2), 0.07 eV for Mg on C (4−), 0.03 eV for Mg on C (3−, spin 1/2) and 0.07 eV for C on Mg (6−).", "The remaining notes are on the crystal's structure and ground state.", "Another structure of this formula, one from the Materials Project in space group Pnnm, lies 53 meV per atom below the crystal."]}, "run_times": {"this_property": ["Our DFT code, r²SCAN single point (5 atoms, 192 k-points): 5 s on 4 vCPUs (AMD EPYC).", "Our DFT code, HSE06 single point with band energies (5 atoms, 192 k-points, bands at 5 k-points): 20 s on 16 vCPUs (AMD EPYC).", "Our DFT code, r²SCAN single point with band energies (5 atoms, 405 k-points, bands at 4 k-points): 7 s on 4 vCPUs (AMD EPYC).", "Our DFT code, r²SCAN DFPT Γ-point phonons, permittivity and Born charges with their ground state (5 atoms, 288 k-points, further k-points of its own for the field's response): 14 s on 16 vCPUs (AMD EPYC).", "pydefect, finite-size charge corrections, 137 runs: 2 to 3 s each on 4 vCPUs (AMD EPYC), summing to 6.5 min.", "Its runs, timed or not, include those on the perfect crystal, and any on an element, but not those behind its hull of competing phases."]}}